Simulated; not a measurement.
{"material": "amorphous W₅₀N₃₀Si₂₀", "nominal_atomic_percent": {"N": 30, "Si": 20, "W": 50}, "how_its_cells_were_made": "The learned potential PET-MAD-S 1.6 cooled 6 melts of about 100 atoms (starting temperature 3500 to 3900 K) at 76 to 87 K/ps, with its pressure corrected to DFT's, to 45% of their starting temperature, and then to 300 K in a few ps. VASP, in r²SCAN at one k-point, without spin, then relaxed each glass's atoms and volume at 0 K. Springs keep nitrogen atoms from pairing while a cell is hot, so a real melt might lose that nitrogen as gas. So fast a quench leaves more disorder than a real glass has, and the composition may really crystallise or unmix. A quench can leave far fewer Si–N bonds than a sputtered film has.", "cell": "Number 3 of 6. One cell's values scatter about the glass's.", "atoms_in_the_cell": {"N": 30, "Si": 20, "W": 50}, "structure": {"method": "A learned potential's quench, relaxed in r²SCAN by VASP.", "cubic_cell_side_angstrom": 10.936, "positions_angstrom": {"N": [[7.67, 5.44, 4.44], [4.65, 10.72, 2.19], [8.97, 2.15, 1.05], [10.18, 8.96, 1.88], [5.66, 8.28, 7.54], [7.67, 1.0, 4.48], [6.6, 2.49, 6.15], [7.37, 8.42, 9.39], [3.6, 7.18, 6.01], [3.56, 8.32, 3.48], [6.14, 9.44, 4.13], [3.42, 1.28, 0.04], [4.66, 1.18, 4.66], [2.65, 3.98, 9.97], [6.36, 10.83, 6.59], [6.39, 6.09, 6.55], [7.7, 10.43, 1.99], [8.48, 8.27, 3.9], [5.15, 3.81, 0.66], [5.77, 4.9, 8.91], [6.82, 7.85, 1.66], [3.58, 5.14, 3.94], [9.24, 3.43, 5.58], [6.6, 1.86, 2.43], [10.0, 10.84, 3.98], [4.02, 10.34, 7.87], [3.19, 5.25, 1.25], [5.38, 3.68, 4.21], [2.17, 0.12, 3.9], [6.05, 0.21, 10.79]], "Si": [[6.42, 1.83, 9.85], [6.18, 2.07, 4.39], [0.51, 1.74, 9.35], [0.6, 8.46, 7.12], [1.96, 5.45, 4.46], [10.05, 7.93, 3.24], [7.26, 10.39, 5.14], [3.11, 3.64, 6.76], [1.37, 3.51, 2.62], [7.53, 5.0, 2.79], [10.08, 6.41, 0.73], [5.59, 5.29, 10.64], [6.2, 0.37, 1.63], [10.65, 6.64, 5.35], [10.1, 4.71, 9.81], [0.21, 9.32, 9.56], [9.85, 3.52, 3.81], [5.29, 7.08, 1.51], [7.29, 8.97, 2.84], [2.64, 8.87, 9.99]], "W": [[9.82, 10.28, 0.44], [9.03, 1.87, 10.02], [7.5, 1.29, 7.62], [0.7, 1.61, 4.0], [4.28, 0.89, 6.64], [3.61, 8.37, 7.76], [3.34, 9.18, 1.44], [5.38, 8.07, 5.58], [8.86, 1.17, 2.79], [3.76, 5.22, 8.74], [6.95, 6.73, 8.42], [9.53, 1.33, 5.53], [7.05, 3.27, 0.9], [3.25, 3.17, 0.97], [7.72, 4.1, 9.11], [4.08, 10.09, 4.14], [0.63, 10.27, 2.66], [9.44, 4.14, 1.41], [7.69, 10.34, 9.8], [2.03, 6.17, 6.81], [0.45, 4.06, 5.69], [1.19, 4.18, 8.49], [9.82, 3.05, 7.62], [4.29, 10.72, 9.83], [9.25, 7.7, 9.75], [0.18, 5.8, 2.97], [3.39, 6.73, 10.79], [2.89, 0.92, 2.18], [0.91, 8.11, 0.88], [4.79, 5.18, 5.64], [1.32, 1.87, 6.79], [5.47, 3.09, 7.79], [3.14, 2.16, 9.07], [9.69, 9.29, 5.48], [9.74, 6.03, 7.66], [3.26, 3.03, 4.27], [7.44, 9.29, 7.39], [0.14, 1.84, 1.14], [7.97, 6.99, 5.56], [1.7, 0.01, 0.03], [7.52, 4.37, 6.4], [1.15, 6.92, 9.17], [10.06, 0.11, 7.84], [7.62, 6.27, 0.62], [4.97, 4.73, 2.51], [1.86, 8.01, 4.8], [1.29, 4.94, 0.41], [1.42, 10.43, 5.61], [2.83, 6.78, 2.5], [1.94, 10.64, 8.21]]}}, "density": {"method": "The volume that VASP's r²SCAN gave after the learned potential's quench.", "known_error": "Against 31 measured amorphous metals it was 3% high on average, and its root-mean-square error in a change was 9%.", "g_per_cm3": 12.9}, "resistivity": {"method": "Calculated by the Kubo–Greenwood formula, in r²SCAN without spin, by our plane-wave PAW DFT code, at 500 eV on a shifted 3×3×3 mesh. The formula's delta function is broadened to a half-width of 0.1 eV at 1/e of its height. The conductivity is averaged over the axes. The structure is VASP's relaxed one, with no thermal motion, so the temperature enters only by the Fermi function. Spin–orbit coupling, localisation beyond the cell, and a real sample's impurities, voids and surfaces are left out.", "known_error": "It narrowly missed our bar on 93 measured amorphous metals with under 40% of Mn, Fe and Co. It was about 10% low on average, and the root-mean-square error of the logarithm was 26% (32% among films), against 53% for one constant. By a split made afterwards, the 71 that are based on transition metals give 21% against 28%, with 83% of clearly different pairs in the right order, where our bar is 85%. All ten that measure over 300 µΩ cm came out at 0.4 to 0.7 of that. Only one of the 93 held nitrogen, and none was a boride or phosphide of an early transition metal.", "cautions": ["Some of these results are doubtful; see the notes after them."], "at_300_k_microohm_cm": 284.0, "at_other_broadenings_microohm_cm": {"0.05 eV": 288.0, "0.2 eV": 276.0, "0.4 eV": 241.0}, "notes_on_the_results": {"cautions": ["In this cell, the program found no broadening at which the conductivity is level at 300 K.", "The ten checked alloys that were calculated at over 200 µΩ cm came out at 0.5 to 1.4 of their measured values, and mostly too low."]}}, "density_of_states": {"method": "Our sums over the same levels, in r²SCAN without spin, by our plane-wave PAW DFT code, each broadened by exp(−x²/s²) with s = 0.15 eV, and counting both spins.", "known_error": "It wasn't checked against measurements. A measured Sommerfeld coefficient is larger than the bare one, by the electrons' coupling to vibrations and spins.", "at_the_fermi_level_per_ev_and_atom": 0.39}, "run_times": ["r²SCAN ground state and Kubo–Greenwood sums in our DFT code (100 atoms): 150 s on 16 vCPUs (AMD EPYC)."]}